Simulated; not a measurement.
{"formula": "Cu2Sb", "space_group": "P4/nmm", "property": "relaxed structure and ground state", "method": {"name": "HSEsol", "program": "dft", "in_general": "The crystal is relaxed with density functional theory in a plane-wave PAW code, using HSEsol, a hybrid of PBEsol with a quarter of exact exchange at short range, with spin. DFT starts from a learned potential's guess (PET-MAD or PET-OMat) where that lies near the starting structure, and from the starting structure too where the guess goes far. A few collinear magnetic orders are tried wherever a moment survives, and the relaxation keeps the starting symmetry unless such an order lowers it. All this is at 0 K, for perfectly ordered crystals, without zero-point energy, spin–orbit coupling, a Hubbard U or long-range dispersion forces. Here r²SCAN relaxes each crystal first and searches its magnetic orders. HSEsol then relaxes it again on a coarser k-mesh, and its energy is corrected to the usual mesh by the change that r²SCAN shows between the two. In HSE06, where we tested it, that leaves an error of about 2 meV per atom in an insulator, and up to 20 in a metal. Where both functionals give a crystal no moments and a gap of over 0.15 eV, and r²SCAN shows that the coarser mesh displaces its structure, that is corrected in the same way.", "caveats": ["HSEsol keeps HSE06's screening length, which HSE06's authors chose partly by its agreement with 13 solids' measured band gaps."]}, "notes": ["HSEsol began from r²SCAN's result, and ran on a coarser k-mesh. Its energy is corrected to the usual mesh by the change that r²SCAN shows between the two, which in a metal leaves it uncertain by 5 to 20 meV per atom."], "structure": {"origin_choice": 2, "cell": {"a": 3.951, "c": 6.089}, "sites": [["Cu", "2a", 0.75, 0.25, 0], ["Cu", "2c", 0.25, 0.25, 0.2727], ["Sb", "2c", 0.25, 0.25, 0.7042]], "relaxed_in": "HSEsol", "starting_structure": "a measured one from the Crystallography Open Database", "before_relaxation": {"space_group": "P4/nmm", "origin_choice": 2, "cell": {"a": 4.001, "c": 6.104}, "sites": [["Cu", "2a", 0.75, 0.25, 0], ["Cu", "2c", 0.25, 0.25, 0.27], ["Sb", "2c", 0.25, 0.25, 0.7]]}}, "values": {"volume_Å3_per_atom": 15.84, "density_g_per_cm3": 8.7, "formation_energy_eV_per_atom": -0.055, "band_gap_eV": 0.0, "magnetic_order": "none"}, "measured": ["Measured at an unlisted temperature: a = 4.001 Å and c = 6.104 Å (Zeitschrift für Kristallographie 171, 23, 1985; COD 9008317). The relaxed volume is 2.7% smaller. In the measured cell, the relaxed fractional coordinates put every atom within 0.03 Å of its measured place."], "notes_on_the_results": {"notes": ["Relaxed Cu₂Sb: space group P4/nmm, 6 atoms in the primitive cell, 15.84 Å³ per atom, 8.70 g/cm³", "Neighbours: Cu1 has 8 Cu (4 at 2.58 and 4 at 2.79 Å) and 4 Sb at 2.67 Å [cuboctahedron]. Cu2 has 4 Cu at 2.58 Å and 5 Sb (1 at 2.63 and 4 at 2.80 Å). Sb has 9 Cu (1 at 2.63, 4 at 2.67 and 4 at 2.80 Å). The shortest Sb–Sb distance is 3.74 Å.", "Formation energy: −0.055 eV per atom, from fcc Cu (space group Fm-3m) and rhombohedral Sb (space group R-3m).", "Magnetism: no moments. No lower state with moments came from a search in r²SCAN.", "r²SCAN had relaxed the crystal to 16.14 Å³ per atom.", "Band gap (HSEsol): none, so it is a metal."]}, "run_times": {"this_calculation": ["r²SCAN single point, 7 runs (6 atoms): from 4 s (128 k-points) to 15 s (384 k-points, spin-polarised, light settings) on 4 vCPUs (AMD EPYC), summing to 65 s.", "r²SCAN relaxation (6 atoms, 384 k-points, 4 steps): 16 s on 4 vCPUs (AMD EPYC).", "HSEsol relaxation (6 atoms, 128 k-points, 5 steps): 1.8 min on 16 vCPUs (AMD EPYC).", "Together these used 35 vCPU-minutes."]}}